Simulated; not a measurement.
{"formula": "Ca6Sn2Ge", "space_group": "P-62m", "property": "Bader charges", "method": {"name": "r²SCAN, with Bader's analysis of the density", "program": "our DFT code", "known_error": "In our tests on over 100 crystals, our DFT code's and VASP's mean charges of an element differed by 0.01 e in the median, and by about 0.3 e at most, in perchlorates, where our DFT code's match a calculation with all the electrons."}, "notes": ["Sites are numbered by element in the order of the structure's list, and are given only where an element's atoms differ by 0.05 e or more.", "A Bader charge is not an oxidation state: in a salt it's usually smaller, and in an alloy it also counts how the atoms share the space.", "Our own script averages the atoms' charges, and gives any maximum of the density on a bond between two like atoms of a non-metal or metalloid to those atoms.", "The values leave out spin–orbit coupling."], "caution": "The crystal's structure or ground state is in some doubt; see the notes after the results.", "values": {"mean_charges_e": {"Ca": 1.32, "Sn": -2.6, "Ge": -2.69}, "charges_of_unlike_sites_e": {"Ca1": 1.29, "Ca2": 1.35}, "mean_basin_volumes_Å3": {"Ca": 17.1, "Sn": 60.2, "Ge": 54.3}}, "structure": {"cell": {"a": 8.243, "c": 4.709}, "sites": [["Ca", "3f", 0.2473, 0, 0], ["Ca", "3g", 0.5864, 0, 0.5], ["Sn", "2c", "1/3", "2/3", 0], ["Ge", "1b", 0, 0, 0.5]], "relaxed_in": "r²SCAN", "starting_structure": "a calculated one from the Alexandria database"}, "ground_state": {"method": "r²SCAN", "program": "our DFT code", "energy_above_hull_meV_per_atom": 34, "magnetic_order": "none"}, "notes_on_the_results": {"notes": ["The remaining notes are on the crystal's structure and ground state.", "In r²SCAN, a gap as narrow as this crystal's is often half the real one, or less."]}, "run_times": {"this_property": ["Our DFT code, r²SCAN single point with Bader charges (9 atoms, 396 k-points): 41 s on 4 vCPUs (AMD EPYC)."]}}